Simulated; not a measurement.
{"formula": "NiS", "space_group": "P6_3/mmc", "property": "relaxed structure and ground state", "method": {"name": "r²SCAN+D4", "program": "dft", "in_general": "The crystal is relaxed with density functional theory in a plane-wave PAW code, using r²SCAN+D4, with spin. That is r²SCAN, a meta-GGA functional, with the D4 correction for dispersion forces. DFT starts from a learned potential's guess (PET-MAD or PET-OMat) where that lies near the starting structure, and from the starting structure too where the guess goes far. A few collinear magnetic orders are tried wherever a moment survives, and the relaxation keeps the starting symmetry unless such an order lowers it. All this is at 0 K, for perfectly ordered crystals, without zero-point energy, spin–orbit coupling or a Hubbard U. D4 adds an attraction between pairs of atoms, whose strength goes by their elements, their numbers of neighbours and their estimated charges, and a term for triples. For many elements the pairs' strength can change abruptly with the number of neighbours, which put steps of up to 40 meV per atom in the energies of their measured crystals as we scaled the cells. Such steps turned up with Be, Na, Mg, K, Ca, Cr, Mn, Fe, Co, Ni, Rb, Sr, Tc, Ru, Pd, In, Sn, Cs, Ba, Eu, Re, Os, Tl and Pb, though seldom with some of them. Smaller ones, of up to about 7 meV per atom, also turned up with some of the other elements, most often Mo and W."}, "notes": ["The dispersion term of r²SCAN+D4 can change abruptly with an atom's number of neighbours. As we scaled measured crystals' cells, this put steps of up to 12 meV per atom in the energies of some with Ni. We didn't check this crystal or its elements' references for such a step. One could make its cell and energy wrong."], "values": {"volume_Å3_per_atom": 13.87, "density_g_per_cm3": 5.43, "formation_energy_eV_per_atom": -0.514, "band_gap_eV": 0.64, "least_direct_gap_eV": 0.96, "magnetic_order": "antiferromagnetic", "net_spin_moment_μB_per_formula_unit": 0.0, "largest_atomic_spin_moment_μB": 1.19}, "structure": {"cell": {"a": 3.451, "c": 5.379}, "sites": [["Ni", "2a", 0, 0, 0], ["S", "2c", "1/3", "2/3", 0.25]], "relaxed_in": "r²SCAN+D4", "starting_structure": "a measured one from the Crystallography Open Database", "before_relaxation": {"space_group": "P6_3/mmc", "cell": {"a": 3.439, "c": 5.351}, "sites": [["Ni", "2a", 0, 0, 0], ["S", "2c", "1/3", "2/3", 0.25]]}}, "measured": ["Measured at 300 K: a = 3.439 Å and c = 5.351 Å (Trahan et al., Physical Review B, 1970; COD 9009240). The relaxed volume is 1.2% larger."], "notes_on_the_results": {"notes": ["Relaxed NiS: space group P6_3/mmc, 4 atoms in the primitive cell, 13.87 Å³ per atom, 5.43 g/cm³", "Neighbours: Ni has 6 S at 2.40 Å and 2 Ni at 2.69 Å [NiS₆ octahedron]. S has 6 Ni at 2.40 Å.", "Formation energy: −0.514 eV per atom, from ferromagnetic fcc Ni (space group Fm-3m) and orthorhombic S₈ (space group Fddd).", "Magnetism: antiferromagnetic, with no net moment. Spins are opposed in all of the Ni–Ni pairs at 2.69 Å and in none at 3.45 Å. The spins form alternating (001) layers, 2.7 Å apart. The moments within atomic spheres, whose radii are about 0.4 of each atom's shortest bond and so grow with it, are Ni ±1.19 μB.", "This is the lowest state found from 15 collinear starts. On one structure close to the final one, rougher runs with fewer k-points give the states these energies in meV per Ni, by the share of Ni–Ni pairs that are opposed: this order (all at 2.69 Å, none at 3.45 Å and all at 4.38 Å), −272; half at 2.69 Å, none at 3.45 Å and half at 4.38 Å, −158; none at 2.69 Å, 2/3 at 3.45 Å and 2/3 at 4.38 Å, −138; half at 2.69 Å, 2/3 at 3.45 Å and half at 4.38 Å, −128; parallel (1.0 μB on Ni), 0. With each relaxed and with the full k-points, this state lies 258 meV per Ni below the state without moments. The list leaves out further states, from −117 up. In the list, the states at −158, −138, −128 and 0 are metals.", "Band gap (r²SCAN+D4): 0.64 eV, indirect, from A to a point near k = (0.25, 0, 0.4). The least direct gap is 0.96 eV, at a point near k = (0.21, 0, 0.44). Here k is in the reciprocal axes of the conventional cell."]}, "run_times": {"this_calculation": ["r²SCAN+D4 single point, 20 runs: from 4 s (4 atoms, 245 k-points, spin-polarised) to 16 s (8 atoms, 400 k-points, spin-polarised, light settings) on 4 vCPUs (AMD EPYC), summing to 2.6 min.", "r²SCAN+D4 relaxation, 5 runs (4 atoms, spin-polarised): from 8 s (486 k-points, 6 steps) to 14 s (847 k-points, 10 steps) on 4 vCPUs (AMD EPYC), summing to 56 s.", "r²SCAN+D4 relaxation, 5 runs (spin-polarised): from 11 s (4 atoms, 5,200 k-points, 4 steps) to 25 s (4 atoms, 4,719 k-points, 7 steps) on 16 vCPUs (Intel Xeon), summing to 84 s.", "r²SCAN+D4 single point with band energies, 3 runs (4 atoms, 847 k-points, spin-polarised): from 7 s (bands at 30 k-points) to 9 s (bands at 277 k-points) on 4 vCPUs (AMD EPYC), summing to 24 s.", "Together these used 38 vCPU-minutes."]}}